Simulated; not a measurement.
{"formula": "Co2Fe3W(PO4)6", "space_group": "R3", "property": "band gap and magnetic moments under pressure", "method": {"name": "r²SCAN+U (U = 2.3 eV on Co, 2.5 eV on Fe and 3 eV on W), from cells of slightly less and more volume with the shape and atoms relaxed, at 0 K", "program": "dft", "known_error": "In our tests of r²SCAN on nine mostly stiff crystals without moments, the gap's dE/d ln V was on average 1.0 eV from the measured one and its dE/dP 7 meV per GPa, though a soft crystal's error per GPa can be many times that, and those tests say nothing of a magnet's slopes."}, "notes": ["The slopes leave out spin–orbit coupling, which can change them.", "The remaining notes are on the crystal's structure and ground state.", "The gap in r²SCAN+U may be too narrow, but a U on Mo or W can also open a gap in a crystal that is really a metal.", "The magnetic orders were compared without spin–orbit coupling, which is strong on W, and can change which is lowest.", "r²SCAN+U can choose the wrong magnetic order, or give one to a crystal that really has none."], "caution": "Some of these results are doubtful; see the notes after them.", "structure": {"cell": {"a": 8.596, "c": 20.581}, "sites": [["Co", "3a", 0, 0, -0.0024], ["Co", "3a", 0, 0, 0.4952], ["Fe", "3a", 0, 0, 0.1394], ["Fe", "3a", 0, 0, 0.3503], ["Fe", "3a", 0, 0, 0.6386], ["W", "3a", 0, 0, 0.8506], ["P", "9b", 0.0046, 0.7093, 0.2439], ["P", "9b", 0.0351, 0.3671, 0.4093], ["O", "9b", -0.0012, 0.8016, 0.3055], ["O", "9b", 0.0088, 0.1987, 0.8054], ["O", "9b", 0.0129, 0.833, 0.916], ["O", "9b", 0.0187, 0.1834, 0.4207], ["O", "9b", 0.1408, 0.6747, 0.8495], ["O", "9b", 0.1437, 0.466, 0.3507], ["O", "9b", 0.1676, 0.4839, 0.7364], ["O", "9b", 0.1676, 0.6829, 0.2367]], "relaxed_in": "r²SCAN+U (U = 2.3 eV on Co, 2.5 eV on Fe and 3 eV on W)", "starting_structure": "a calculated one from the Materials Project"}, "values": {"gap_slope_with_pressure_meV_per_GPa": null, "gap_slope_with_log_volume_eV": null, "least_direct_gap_slope_with_log_volume_eV": -2.4, "log_moment_slope_with_log_volume": 0.06, "hydrostatic_bulk_modulus_GPa": 142}, "ground_state": {"method": "r²SCAN+U", "program": "dft", "energy_above_hull_meV_per_atom": 25, "band_gap_eV": 1.95, "band_gap_with_spin_orbit_eV": 1.84, "magnetic_order": "ferrimagnetic"}, "notes_on_the_results": {"notes": ["With 2% less and more volume (steps of 0.02 in ln V), and the shape and atoms relaxed, in the same magnetic order, the pressure changes by +2.98 and −2.71 GPa, which is a bulk modulus of 142 GPa. Each 1% of volume changes a by 0.27% and c by 0.45%.", "The r²SCAN+U gap changes by +41 meV when squeezed and by −49 meV when stretched. Those make no single slope. The squeezed side alone gives a dE/d ln V of −2.04 eV and the stretched side −2.45, and neither counts as a result.", "The least direct gap changes by +44 meV when squeezed and by −52 meV when stretched, so its dE/d ln V is −2.40 eV and its dE/dP is 16.9 meV per GPa.", "The integral of the spin density's size, which is 0.60 μB per atom, changes by −0.13% when squeezed and by +0.12% when stretched, so d ln m/d ln V is 0.06. The net moment doesn't change.", "The remaining notes are on the crystal's structure and ground state.", "The ground state's band edges weren't searched for again with spin–orbit coupling, so its gap with that may be too wide."]}, "run_times": {"this_property": ["r²SCAN+U relaxation in a fixed cell, 9 runs (36 atoms, 108 k-points, spin-polarised): from 5.9 min (3 steps) to 21 min (6 steps) on 16 vCPUs, summing to 2.1 h.", "r²SCAN+U single point with band energies, 3 runs (36 atoms, 108 k-points, spin-polarised): from 2.3 min (bands at 48 k-points) to 3.2 min (bands at 49 k-points) on 16 vCPUs, summing to 8.6 min.", "Together these used 36 vCPU-hours."]}}